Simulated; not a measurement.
{"material": "amorphous SiO₂/largely crystalline HfO₂ with an oxide layer of 75% Zr and 25% Ca", "family": "dipole layers between amorphous silica and largely crystalline hafnia", "design": {"dopant": "Zr", "codopant": "Ca", "share": 25}, "added_cations_1e14_per_cm2": {"Ca": 1.81, "Zr": 5.44}, "method": "Learned potentials made this structure. NEP89 quenched the two films, and PET-MAD relaxed them, and then, with every mass set to 25 u, melted the middle of the stack at 5000 K, held it at 3200 K for 4.5 ps, cooled it to 1400 K in 9 ps and then to 100 K, and relaxed it. r²SCAN at 500 eV (PAW, Γ point, dipole correction) then relaxed it for up to 12 steps, towards 0.12 eV/Å. Atoms tagged 0 stayed where the potentials put them, and those tagged 2 moved as one body. The undoped stacks' and crystalline oxides' values were calculated beforehand in the DFT code, with the same PAW files. A threshold shift is the vacuum step of a blank, which is the same stack with a layer of HfO₂, less this stack's.", "check_against_measurements": "This method missed its check: for six elements, differences between mean shifts were 0.32 V off, where 0.25 was allowed and predicting no change gives 0.44. That supports a large change's direction, and not its size. The other quantities are unchecked. No measured shift was compared for Ca. No measured shift was compared for Zr.", "limits": "There is no silicon channel, gate metal or fixed charge, and the layer was put at the interface by hand. The potentials have no explicit long-range electrostatics. PET-MAD's energies favour large dipoles more than r²SCAN's do, so it probably exaggerates differences between layers. The slab's free faces can set its gap. The melt's height is fixed by an assumed volume for each oxide, which the added thickness mostly repeats.", "note": "This is one small glass. Its step scatters from glass to glass by 0.6 to 1.2 V, depending on the layer, so only the mean of many is a prediction. A state's shares are as the DFT code divides it among the atoms, and another division would give other shares.", "zero_of_the_shifts": "The blank only adds HfO₂ to HfO₂, which should shift nothing, yet its vacuum step lies 0.26 ± 0.05 V from that of the stack with no layer, for an unknown cause. So the zero of these shifts is unsure by about that much, and those from the blank were mostly more negative than the measured ones.", "threshold_shift_of_all_cells_V": {"mean": -0.308, "standard_error": 0.065, "cells": 126, "mean_from_the_stack_with_no_layer": -0.053}, "r2SCAN": {"vacuum_step_hafnia_less_silica_eV": -1.381, "slab_gap_eV": 4.231, "highest_filled_state_shares": {"O": 0.95, "Si": 0.04, "Hf": 0.0, "Ca": 0.01, "Zr": 0.0}, "lowest_empty_state_shares": {"O": 0.38, "Si": 0.0, "Hf": 0.5, "Ca": 0.0, "Zr": 0.12}, "threshold_shift_V": -0.047, "largest_force_left_eV_per_angstrom": 0.093, "dopants": {"Ca": {"effective_coordination_number": 4.23, "oxygen_bond_angstrom": 2.357, "share_of_its_oxygens_on_Si": 0.5, "share_of_its_oxygens_on_Hf": 0.4}, "Zr": {"effective_coordination_number": 4.65, "oxygen_bond_angstrom": 2.04, "share_of_its_oxygens_on_Si": 0.3, "share_of_its_oxygens_on_Hf": 0.48}}, "Si_O_Si_bridges": 43, "oxygens_on_one_Si": 10, "O_O_bonds": 0}, "structure_from_the_learned_potentials": {"cell_angstrom": [10.5, 10.5, 29.0], "elements": "O Si Si Si O O O Si O O O Si Si O Si O Si Si Si O Si O O Si O O O Si Si O O O O O Si O O Si O O Si O O O O Si O O Si O O O O Si O Si O O O Si Si O O Si O O O O O O O O O O O O O O O Hf O O O Hf O O O Hf O O Hf O Hf O O O O Hf O O O Hf O O Hf O O Hf Hf Hf O O O Hf O Hf O O O O O Hf Hf Hf Hf O O O Hf Hf O O Hf O O O Hf Hf Hf O Hf O O O O Ca Zr Zr O Zr Ca O O O O O Zr O O O O O O Zr Zr O", "tags": "0011110000011011100100011010011000111010011111001101010011111000110111101221211111121212122121112112222112212112212122121212211112221222112122211111111111111111111111", "positions_angstrom": [[3.377, 3.662, 5.872], [4.443, 4.417, 6.856], [6.862, 6.192, 9.108], [3.434, 9.756, 11.978], [8.843, 7.754, 12.531], [4.493, 5.941, 12.886], [4.053, 10.207, 8.321], [3.452, 9.07, 7.318], [10.32, 10.194, 5.686], [0.429, 7.787, 6.969], [9.6, 4.135, 7.184], [5.038, 7.416, 13.318], [4.294, 0.721, 9.603], [0.727, 4.237, 5.229], [0.965, 3.895, 13.497], [3.124, 1.871, 9.636], [1.661, 7.678, 11.053], [1.226, 7.245, 8.318], [0.24, 4.218, 8.302], [7.482, 2.908, 13.729], [5.361, 7.169, 6.801], [0.87, 9.965, 8.141], [9.397, 2.346, 5.195], [10.102, 8.668, 12.851], [0.684, 1.379, 9.982], [4.699, 8.564, 6.414], [9.057, 2.041, 11.232], [9.644, 3.925, 5.597], [10.428, 0.563, 8.816], [2.463, 9.062, 10.899], [9.081, 10.49, 9.584], [4.219, 6.012, 6.734], [7.773, 5.666, 7.828], [6.551, 6.678, 5.809], [0.052, 2.594, 10.835], [7.491, 0.252, 11.962], [10.309, 3.828, 9.812], [0.819, 9.331, 6.641], [1.172, 3.164, 14.942], [2.749, 7.837, 8.156], [1.814, 3.294, 6.075], [7.738, 7.008, 10.246], [2.749, 0.272, 13.008], [3.95, 8.565, 12.974], [7.891, 6.496, 15.229], [3.32, 5.248, 12.011], [6.019, 4.172, 6.464], [0.948, 5.666, 8.414], [8.868, 0.372, 11.159], [5.443, 2.027, 9.748], [9.992, 1.498, 7.563], [0.886, 7.763, 12.462], [1.41, 1.772, 5.665], [4.166, 3.149, 9.724], [2.364, 9.515, 6.19], [7.235, 5.285, 6.319], [6.327, 7.71, 12.424], [0.836, 2.918, 12.186], [0.672, 7.693, 9.781], [10.161, 10.16, 15.576], [7.633, 6.924, 11.864], [4.112, 3.984, 8.381], [5.928, 7.349, 8.329], [10.37, 1.303, 5.981], [6.228, 4.938, 9.86], [9.407, 1.09, 15.177], [1.483, 3.366, 7.673], [9.999, 10.068, 12.014], [4.54, 10.42, 10.983], [7.616, 5.403, 12.442], [3.898, 4.002, 11.102], [8.346, 4.826, 5.202], [1.552, 3.864, 20.025], [3.392, 5.296, 21.987], [10.39, 0.045, 21.984], [8.675, 1.309, 20.153], [6.89, 7.823, 21.797], [6.697, 4.238, 18.653], [4.332, 7.373, 17.955], [3.502, 8.283, 19.549], [5.187, 6.624, 20.155], [0.08, 9.773, 19.211], [3.603, 4.43, 18.812], [10.392, 3.822, 23.373], [3.324, 0.084, 19.017], [8.64, 2.528, 23.744], [8.752, 3.828, 19.88], [1.641, 1.159, 22.267], [3.723, 2.551, 14.911], [5.14, 7.781, 23.752], [3.392, 3.821, 23.37], [5.261, 9.304, 19.748], [5.143, 1.158, 22.267], [2.071, 8.6, 18.097], [8.762, 3.967, 16.267], [7.487, 9.572, 14.875], [3.39, 2.57, 21.784], [8.606, 10.42, 18.437], [5.168, 1.701, 20.122], [1.645, 4.968, 23.804], [3.391, 0.043, 21.981], [8.641, 6.414, 22.284], [1.64, 2.528, 23.738], [2.207, 5.39, 16.763], [1.522, 5.321, 18.613], [8.641, 10.225, 23.801], [10.392, 5.298, 21.991], [6.769, 7.943, 19.578], [10.39, 9.078, 23.38], [1.513, 0.106, 18.117], [1.922, 2.358, 17.663], [5.141, 2.527, 23.739], [10.384, 2.574, 21.786], [8.619, 5.212, 18.411], [5.142, 4.967, 23.802], [10.262, 7.883, 19.708], [10.382, 7.825, 21.798], [8.638, 7.782, 23.759], [1.519, 1.323, 20.107], [6.89, 2.571, 21.784], [8.577, 6.53, 20.108], [8.64, 1.161, 22.27], [7.03, 2.574, 19.703], [5.143, 6.41, 22.28], [6.892, 3.82, 23.372], [6.831, 9.263, 17.776], [4.433, 2.182, 17.738], [7.08, 6.669, 17.921], [5.183, 0.268, 18.102], [3.391, 9.076, 23.376], [6.893, 5.296, 21.989], [1.642, 10.224, 23.798], [10.442, 2.661, 19.684], [5.14, 10.223, 23.799], [1.638, 7.782, 23.751], [8.643, 4.969, 23.805], [5.213, 5.53, 18.208], [3.227, 2.46, 19.517], [6.891, 9.076, 23.378], [1.698, 6.856, 20.071], [1.641, 6.411, 22.281], [6.892, 0.043, 21.984], [3.389, 7.821, 21.796], [10.438, 4.061, 18.071], [7.052, 1.274, 18.154], [3.059, 7.603, 16.209], [3.724, 0.656, 14.736], [10.327, 2.715, 16.377], [10.1, 4.729, 13.676], [8.246, 4.725, 14.346], [6.939, 3.469, 11.345], [10.285, 6.529, 18.229], [4.282, 10.106, 16.415], [8.438, 9.004, 19.849], [2.607, 6.353, 11.055], [9.386, 9.465, 16.816], [3.385, 3.6, 16.507], [1.195, 0.078, 16.051], [10.058, 1.416, 17.967], [5.477, 0.698, 13.942], [10.311, 9.067, 14.394], [5.207, 7.552, 14.938], [2.267, 4.781, 13.148], [6.961, 8.062, 15.949], [7.384, 0.839, 13.892], [4.903, 4.893, 16.4]]}, "structure_after_r2SCAN": {"cell_angstrom": [10.5, 10.5, 29.0], "elements": "O Si Si Si O O O Si O O O Si Si O Si O Si Si Si O Si O O Si O O O Si Si O O O O O Si O O Si O O Si O O O O Si O O Si O O O O Si O Si O O O Si Si O O Si O O O O O O O O O O O O O O O Hf O O O Hf O O O Hf O O Hf O Hf O O O O Hf O O O Hf O O Hf O O Hf Hf Hf O O O Hf O Hf O O O O O Hf Hf Hf Hf O O O Hf Hf O O Hf O O O Hf Hf Hf O Hf O O O O Ca Zr Zr O Zr Ca O O O O O Zr O O O O O O Zr Zr O", "tags": "0011110000011011100100011010011000111010011111001101010011111000110111101221211111121212122121112112222112212112212122121212211112221222112122211111111111111111111111", "positions_angstrom": [[3.377, 3.662, 5.872], [4.443, 4.417, 6.856], [6.858, 6.192, 9.088], [3.476, 9.702, 11.896], [8.94, 7.642, 12.425], [4.546, 5.908, 12.779], [4.053, 10.207, 8.321], [3.452, 9.07, 7.318], [10.32, 10.194, 5.686], [0.429, 7.787, 6.969], [9.6, 4.135, 7.184], [5.094, 7.372, 13.227], [4.314, 0.717, 9.585], [0.727, 4.237, 5.229], [0.988, 3.896, 13.438], [3.131, 1.85, 9.63], [1.714, 7.651, 10.996], [1.226, 7.245, 8.318], [0.24, 4.218, 8.302], [7.432, 2.878, 13.58], [5.361, 7.169, 6.801], [0.87, 9.965, 8.141], [9.397, 2.346, 5.195], [10.141, 8.616, 12.762], [0.706, 1.359, 9.974], [4.699, 8.564, 6.414], [9.101, 2.007, 11.248], [9.644, 3.925, 5.597], [10.428, 0.563, 8.816], [2.559, 8.998, 10.781], [9.068, 10.499, 9.546], [4.219, 6.012, 6.734], [7.773, 5.666, 7.828], [6.551, 6.678, 5.809], [0.079, 2.573, 10.823], [7.461, 0.232, 11.861], [10.304, 3.805, 9.804], [0.819, 9.331, 6.641], [1.17, 3.143, 14.874], [2.749, 7.837, 8.156], [1.814, 3.294, 6.075], [7.782, 7.003, 10.176], [2.703, 0.171, 12.908], [4.01, 8.518, 12.88], [7.923, 6.437, 15.106], [3.339, 5.223, 11.959], [6.019, 4.172, 6.464], [0.948, 5.666, 8.414], [8.867, 0.347, 11.122], [5.454, 2.018, 9.692], [9.992, 1.498, 7.563], [0.988, 7.787, 12.425], [1.41, 1.772, 5.665], [4.169, 3.126, 9.702], [2.364, 9.515, 6.19], [7.235, 5.285, 6.319], [6.399, 7.671, 12.36], [0.913, 2.907, 12.137], [0.661, 7.688, 9.777], [10.035, 10.09, 15.442], [7.687, 6.875, 11.784], [4.112, 3.984, 8.381], [5.928, 7.349, 8.329], [10.37, 1.303, 5.981], [6.218, 4.948, 9.841], [9.304, 1.021, 15.021], [1.483, 3.366, 7.673], [9.993, 10.023, 11.957], [4.59, 10.422, 10.96], [7.648, 5.348, 12.324], [3.899, 3.958, 11.082], [8.346, 4.826, 5.202], [1.423, 3.747, 19.848], [3.221, 5.151, 21.786], [10.22, -0.1, 21.782], [8.506, 1.186, 19.966], [6.72, 7.678, 21.595], [6.544, 4.108, 18.423], [4.204, 7.262, 17.78], [3.362, 8.145, 19.367], [5.024, 6.487, 19.957], [-0.071, 9.612, 19.039], [3.472, 4.289, 18.59], [10.221, 3.677, 23.171], [3.18, 0.02, 18.831], [8.469, 2.383, 23.543], [8.592, 3.702, 19.661], [1.47, 1.014, 22.065], [3.661, 2.518, 14.684], [4.969, 7.636, 23.551], [3.221, 3.676, 23.168], [5.097, 9.182, 19.568], [4.972, 1.013, 22.065], [1.957, 8.5, 17.907], [8.684, 3.839, 16.115], [7.449, 9.496, 14.677], [3.219, 2.425, 21.582], [8.454, 10.309, 18.305], [5.013, 1.591, 19.898], [1.474, 4.824, 23.602], [3.22, -0.102, 21.779], [8.47, 6.269, 22.082], [1.47, 2.383, 23.536], [2.083, 5.332, 16.593], [1.384, 5.209, 18.422], [8.471, 10.08, 23.599], [10.221, 5.153, 21.79], [6.606, 7.809, 19.393], [10.219, 8.933, 23.178], [1.363, -0.021, 17.975], [1.757, 2.279, 17.478], [4.97, 2.382, 23.537], [10.213, 2.428, 21.584], [8.475, 5.078, 18.182], [4.971, 4.822, 23.601], [10.083, 7.733, 19.522], [10.211, 7.68, 21.596], [8.468, 7.637, 23.557], [1.348, 1.191, 19.905], [6.719, 2.426, 21.583], [8.409, 6.388, 19.906], [8.47, 1.016, 22.068], [6.87, 2.466, 19.498], [4.972, 6.265, 22.079], [6.722, 3.675, 23.17], [6.697, 9.154, 17.622], [4.266, 2.04, 17.476], [6.941, 6.552, 17.724], [5.031, 0.156, 17.918], [3.22, 8.932, 23.174], [6.722, 5.152, 21.787], [1.472, 10.078, 23.596], [10.299, 2.56, 19.512], [4.969, 10.078, 23.597], [1.468, 7.637, 23.549], [8.472, 4.824, 23.603], [5.07, 5.409, 17.99], [3.071, 2.336, 19.302], [6.72, 8.931, 23.177], [1.535, 6.732, 19.871], [1.47, 6.266, 22.079], [6.721, -0.102, 21.782], [3.218, 7.676, 21.594], [10.317, 3.947, 17.904], [6.907, 1.159, 17.958], [2.983, 7.531, 16.017], [3.657, 0.614, 14.62], [10.278, 2.589, 16.25], [10.104, 4.692, 13.576], [8.235, 4.669, 14.232], [6.973, 3.428, 11.249], [10.127, 6.405, 18.026], [4.143, 9.953, 16.245], [8.276, 8.868, 19.686], [2.618, 6.301, 10.982], [9.235, 9.375, 16.656], [3.228, 3.516, 16.29], [1.04, 0.064, 15.93], [9.913, 1.298, 17.82], [5.421, 0.652, 13.856], [10.276, 8.972, 14.315], [5.238, 7.469, 14.842], [2.288, 4.806, 13.123], [6.981, 8.008, 15.815], [7.324, 0.813, 13.785], [4.743, 4.808, 16.184]]}, "run_times": ["melt and quench of 2 cells with the learned potential PET-MAD, 64 runs (166 atoms): 1,982 to 6,646 s each on 4 vCPUs (AMD EPYC, Intel Xeon).", "r²SCAN relaxation, 126 runs (166 atoms): 110 to 870 s each on 16 vCPUs (AMD EPYC, Intel Xeon).", "HSE06 single point, 4 runs (166 atoms): 451 to 991 s each on 16 vCPUs (AMD EPYC, Intel Xeon)."]}